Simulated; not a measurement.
{"formula": "LuNbO4", "space_group": "P2/c", "property": "doping limits", "method": {"name": "r²SCAN supercells of the charged native defects, at one k-point, relaxed in VASP, given their energies by single points in our DFT code, corrected for their size, and set against HSE06's band edges", "program": "VASP 6.6.1 for the supercells' structures, with our DFT code for their energies, our DFT code for the band edges and the permittivity, and pydefect 0.10.1 for the correction", "known_error": "Where two crystals' limits differed by 0.75 eV or more, the one with the lower value had reached the higher measured carrier density in 26 of 26 p-type pairs, mostly against three oxides, and 36 of 47 n-type ones, and in wide gaps the limits can be too hopeful by 0.7 eV or more. Those tests had VASP's energies for the supercells, and not our DFT code's. The cells weren't relaxed again in our DFT code, which would usually change the energies only slightly."}, "notes": ["The limits are from vacancies of Lu, Nb and O; interstitial Lu, Nb and O; the antisites O on Lu, O on Nb, Lu on O, Nb on O, Nb on Lu and Lu on Nb. Net charges are in brackets, with any spin. With its electrons paired, each is taken at its usual charges, or, if it has none, at growing charges of both signs, up to one that is too great for it, and beyond 4 only as far as its ions' full charges lead. Unpaired electrons are tried where one of those states has a level for them. A listed state needn't be the defect's stable one anywhere in the gap, and at a high charge may include carriers that the host traps beside it. The supercell has 96 atoms, and its images lie 10.7 Å apart. There, at one mean-value k-point, away from Γ, VASP relaxed 89 defect structures with PBEsol, and then, with r²SCAN, each defect's best at each charge that it held. A relaxation stops, often at its first step in the second functional, once it is predicted to gain under 4 meV more in the first or 8 meV in the second, and that gain is counted. One that runs out of steps may have up to 50 meV left. The size correction (after Kumagai and Oba) uses a static permittivity of 15 to 23 by axis.", "A limit is the Fermi level at which the first of these native defects costs nothing, and says nothing of whether a dopant dissolves or is shallow.", "Aligned by the mean electrostatic potential, HSE06's valence-band top lies 0.74 eV below r²SCAN's, and its conduction-band bottom 0.44 eV above r²SCAN's, whose gap is 3.80 eV with the supercell's settings. HSE06 can make a gap this wide too narrow, and both limits too hopeful. In our tests the limits were up to 0.7 eV too hopeful in main-group oxides and nitrides, and the gaps fell shortest in salts, while those of titanates and a tantalate were about right. The chemical potentials are bounded by the crystal's competing phases, calculated in our DFT code with r²SCAN at 0 K, and by O₂ at 1000 K and 1 bar, with free energies from CODATA and the NIST-JANAF tables. Any lower form of its own formula is ignored.", "The remaining notes are on the crystal's structure and ground state.", "In a wide-gap oxide of Ti, V, Nb, Ta, Mo or W, the gap in r²SCAN is typically 0 to 15% below the measured edge of absorption, by our tests."], "caution": "Some of these results are doubtful; see the notes after them.", "structure": {"cell": {"a": 5.051, "b": 5.358, "c": 5.246, "beta": 95.29}, "sites": [["Lu", "2e", 0, 0.2409, 0.25], ["Nb", "2f", 0.5, 0.7088, 0.25], ["O", "4g", 0.2503, 0.0744, 0.5891], ["O", "4g", 0.2605, 0.4403, 0.9799]], "relaxed_in": "r²SCAN", "starting_structure": "a calculated one from the Materials Project"}, "values": {"host_band_gap_eV": 4.97, "p_type_limit_above_valence_band_eV": 1.28, "n_type_limit_below_conduction_band_eV": 0.15, "growth_for_these_limits": "the best for each doping", "are_only_lower_bounds": true}, "ground_state": {"method": "r²SCAN", "program": "our DFT code", "energy_above_hull_meV_per_atom": 0, "magnetic_order": "none"}, "notes_on_the_results": {"notes": ["The formation energies and limits are from single points in our DFT code with r²SCAN, at the same k-point, on the structures that VASP relaxed in that functional. The elements' energies are our DFT code's too, as the chemical potentials are. The structures, the spins and the orbitals that decide which states count are VASP's. So are r²SCAN's own gap and band edges above, and the energy by which the perfect crystal traps a carrier, which therefore compares only roughly with the energies here.", "p-type limit: 1.28 eV, counted from the valence-band top into the gap. With the Fermi level there, the O vacancy (2+) costs nothing. This is in the growth that favours p-type doping most, with chemical potentials, counted from the elements at 0 K, of −8.00 eV for Lu, −8.12 eV for Nb and −1.10 eV for O, in equilibrium with O₂ gas at 1000 K and 1 bar and solid Lu₂O₃ from the Materials Project.", "In that growth, with the Fermi level at the valence-band top, the formation energies, in the order in which the donors would pin it, are −2.56 eV for the O vacancy (2+), −2.23 eV for Nb on Lu (2+), −4.52 eV for Nb on O (7+), −2.03 eV for Lu on O (5+), −1.47 eV for interstitial Nb (4+, spin 1/2), −2.02 eV for Nb on O (6+, spin 1/2), 0.42 eV for Nb on O (5+, spin 1), 0.58 eV for Lu on O (4+, spin 1/2), 2.56 eV for Nb on O (4+, spin 1/2), 0.90 eV for Nb on Lu (+, spin 1/2), 2.47 eV for interstitial Lu (2+, spin 1/2), 4.05 eV for Lu on O (3+, spin 1), 5.65 eV for Nb on O (3+), 7.81 eV for Lu on O (2+, spin 1/2), 9.45 eV for Nb on O (2+, spin 1/2), 7.19 eV for O on Nb (+, spin 1), 8.60 eV for O on Lu (+), 12.54 eV for Lu on O (+, spin 1) and 13.27 eV for Nb on O (+). The energy of interstitial Lu (3+) isn't given, since its structure may not be the lowest. The energy of interstitial Nb (5+) isn't given, since its structure may not be the lowest. The energy of the O vacancy (+) isn't given, since its structure may not be the lowest. Around the O vacancy (2+), its 2 nearest Nb (at first 1.96 to 2.29 Å away) move by 0.1 to 0.4 Å outwards, and its nearest Lu (at first 2.29 Å away) moves about 0.15 Å outwards.", "n-type limit: 0.15 eV, counted from the conduction-band bottom into the gap. With the Fermi level there, Lu on Nb (2−) and the Lu vacancy (3−) cost nothing. By HSE06's edges that is too near the edge to tell whether n-type doping is hindered. This is in the growth that favours n-type doping most, with chemical potentials, counted from the elements at 0 K, of −4.06 eV for Lu, −0.47 eV for Nb and −4.00 eV for O, in equilibrium with solid Nb₂O₃ (structure by analogy). The limit depends on how stable solid Nb₂O₃ really is, for which only a predicted structure was used.", "In that growth, with the Fermi level at the conduction-band bottom, the formation energies, in the order in which the acceptors would pin it, are −0.30 eV for Lu on Nb (2−), −0.45 eV for the Lu vacancy (3−), 1.25 eV for the Nb vacancy (5−), 1.50 eV for O on Lu (5−), 3.62 eV for O on Lu (4−, spin 1/2), 3.93 eV for the Nb vacancy (4−, spin 1/2), 6.42 eV for O on Nb (5−), 4.95 eV for O on Lu (3−), 8.04 eV for O on Nb (4−, spin 1/2), 9.94 eV for O on Nb (3−), 3.32 eV for interstitial O (−, spin 1/2), 3.34 eV for Lu on Nb (−, spin 1/2), 7.60 eV for O on Lu (2−, spin 1/2), 11.96 eV for O on Nb (2−, spin 1/2), 10.57 eV for Lu on O (−), 10.86 eV for O on Lu (−) and 15.21 eV for O on Nb (−). The energy of interstitial O (2−) isn't given, since its structure may not be the lowest. For O on Nb (7−) there is only a rough estimate from PBEsol, by which it would pin the Fermi level later. Lu on Nb (2−) has 6 O at 2.10 to 2.42 Å, where Nb had 6 O at 1.86 to 2.29 Å.", "O on Lu (3+), O on Lu (2+), O on Nb (3+) and O on Nb (2+) are left out, since each doesn't hold that charge here, and takes electrons from the valence band or from distant atoms. Lu on O (3−), Lu on O (2−) and Nb on O (−) are left out, since each doesn't hold that charge here, and gives electrons to the conduction band or to distant atoms. Whether a defect holds a charge was tested only in PBEsol or r²SCAN, so a state that is left out might be held with the Fermi level between r²SCAN's band edge and HSE06's. The n-type limit lies beyond r²SCAN's own band edge, so such a state could pin the Fermi level sooner. A hole or an electron in a wide orbital that is made of a band's own states is taken to move with that band's edge from r²SCAN to HSE06. The formation energies above include that change, which is 1.47 eV for O on Lu (+) and 0.88 eV for Lu on O (−).", "A self-trapped electron in the perfect crystal, which isn't counted here, costs nothing with the Fermi level 0.54 eV below the conduction-band bottom, by VASP, so it may pin the Fermi level there first.", "Another form of this crystal is 5 meV per atom lower, so this one may be unstable to a distortion that this supercell can't hold."]}, "run_times": {"this_property": ["Our DFT code, r²SCAN single point (12 atoms, 72 k-points): 8 s on 4 vCPUs (Intel Xeon).", "Our DFT code, HSE06 single point with band energies (12 atoms, 40 k-points, bands at 3 k-points): 52 s on 16 vCPUs (AMD EPYC).", "Our DFT code, r²SCAN single point with band energies (12 atoms, 160 k-points, bands at 4 k-points): 13 s on 4 vCPUs (Intel Xeon).", "Our DFT code, r²SCAN DFPT Γ-point phonons, permittivity and Born charges with their ground state (12 atoms, 72 k-points, further k-points of its own for the field's response): 25 s on 16 vCPUs (AMD EPYC).", "pydefect, finite-size charge corrections, 134 runs: 2 to 5 s each on 4 vCPUs, summing to 5.5 min.", "Our DFT code, r²SCAN single point, 41 runs (1 k-point): from 42 s (96 atoms, charged cell) to 4.6 min (96 atoms, spin-polarised, charged cell) on 4 vCPUs (Intel Xeon), summing to 74 min.", "Its runs, timed or not, include those on the perfect crystal, and any on an element, but not those behind its hull of competing phases."]}}